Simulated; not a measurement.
{"formula": "Y6Ir2O", "space_group": "P2_1/c", "property": "magnetic ground state among collinear orders", "method": {"name": "r²SCAN", "program": "dft", "known_error": "On metals with no moment on V to Ni or in an f shell in our tests, it told rightly whether a magnet has a net moment or is an antiferromagnet in 4 of 7, gave moments to 7 of 18 that have no magnetic order, and made weak magnets' moments several times too large. Its competing phases and elements may have used one too. Put on one zero, their energies agreed within 0.13 meV per atom in nine of ten, but about one magnetic run in fifty ended in another state."}, "notes": ["The values with spin–orbit coupling rest on a further run, with no atom moved and the spins started along c. All the others leave it out.", "The polarisation is averaged over about 0.1 eV."], "structure": {"cell": {"a": 6.406, "b": 7.088, "c": 11.202, "beta": 123.46}, "sites": [["Y", "4e", 0.1252, 0.0385, 0.2447], ["Y", "4e", 0.2386, 0.6832, 0.0627], ["Y", "4e", 0.372, 0.172, 0.0596], ["Ir", "4e", 0.2936, 0.104, 0.7548], ["O", "2a", 0, 0, 0]], "relaxed_in": "r²SCAN", "starting_structure": "a calculated one from the Alexandria database"}, "values": {"magnetic_order": "ferromagnetic", "kind_of_order_is_decided_in_this_method": false, "net_moment_μB_per_formula_unit": 0.32, "magnetisation_T": 0.017, "spin_polarisation_at_fermi_level_percent": 2, "with_spin_orbit": {"net_spin_moment_μB_per_formula_unit": 0.25}, "without_it_on_the_same_k_points": {"net_spin_moment_μB_per_formula_unit": 0.4}}, "ground_state": {"method": "r²SCAN", "program": "dft", "energy_above_hull_meV_per_atom": 28}, "notes_on_the_results": {"notes": ["The magnetic order is undecided, since a rougher run with opposed spins, which are slight within the atomic spheres, ended near or below parallel spins and wasn't followed up. The values are for the lowest of the other states. The pairs that O bridges at over 140° are Y–O–Y at 4.82 to 5.17 Å (180°). The moment lies between the atoms. DFT often gives a metal weak moments that the real one lacks, so this one's may not be real.", "No state is clearly lower than this one, of those found from nine collinear starts. One rougher run, whose opposed spins are slight within the atomic spheres, ended 0.4 meV per Y or Ir atom above parallel spins, and isn't counted among the other states."]}}